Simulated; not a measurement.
{"formula": "Hf4CS5", "space_group": "C2/m", "property": "band gap", "method": {"name": "HSE06, without phonons or spin–orbit coupling", "program": "dft", "known_error": "In our tests HSE06 closed several narrow gaps, of up to 0.3 eV, and an optical one of 0.75 eV. A zero can also be false where the real crystal has a lower symmetry."}, "notes": ["The calculation keeps the crystal's symmetry, so it could miss a gap that needs orbitals or charges to order, or atoms to pair."], "structure": {"cell": {"a": 15.496, "b": 3.505, "c": 7.095, "beta": 102.69}, "sites": [["Hf", "4i", 0.1531, 0, 0.0795], ["Hf", "4i", 0.4997, 0, 0.2269], ["C", "2a", 0, 0, 0], ["S", "2c", 0, 0, 0.5], ["S", "4i", 0.3305, 0, 0.1732], ["S", "4i", 0.3356, 0, 0.6665]], "relaxed_in": "r²SCAN", "starting_structure": "a calculated one from the Alexandria database"}, "values": {"band_gap_eV": 0.0}, "ground_state": {"method": "r²SCAN", "program": "dft", "energy_above_hull_meV_per_atom": 41, "band_gap_eV": 0.0, "band_gap_with_spin_orbit_eV": 0.0, "magnetic_order": "none"}, "run_times": {"this_property": ["HSE06 single point with band energies (10 atoms, 96 k-points, bands at 9 k-points): 37 s on 16 vCPUs (AMD EPYC)."]}}